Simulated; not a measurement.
{"material": "amorphous SiO₂/largely crystalline HfO₂ with an oxide layer of 50% In and 50% U", "family": "dipole layers between amorphous silica and largely crystalline hafnia", "design": {"dopant": "U", "codopant": "In", "share": 50}, "added_cations_1e14_per_cm2": {"In": 3.63, "U": 3.63}, "method": "Learned potentials made this structure. NEP89 quenched the two films, and PET-MAD relaxed them, and then, with every mass set to 25 u, melted the middle of the stack at 5000 K, held it at 3200 K for 4.5 ps, cooled it to 1400 K in 9 ps and then to 100 K, and relaxed it. r²SCAN at 500 eV (PAW, Γ point, dipole correction) then relaxed it for up to 12 steps, towards 0.12 eV/Å. Atoms tagged 0 stayed where the potentials put them, and those tagged 2 moved as one body. The undoped stacks' and crystalline oxides' values were calculated beforehand in the DFT code, with the same PAW files. A threshold shift is the vacuum step of a blank, which is the same stack with a layer of HfO₂, less this stack's.", "check_against_measurements": "This method missed its check: for six elements, differences between mean shifts were 0.32 V off, where 0.25 was allowed and predicting no change gives 0.44. That supports a large change's direction, and not its size. The other quantities are unchecked. No measured shift was compared for In. No measured shift was compared for U.", "limits": "There is no silicon channel, gate metal or fixed charge, and the layer was put at the interface by hand. The potentials have no explicit long-range electrostatics. PET-MAD's energies favour large dipoles more than r²SCAN's do, so it probably exaggerates differences between layers. The slab's free faces can set its gap. The melt's height is fixed by an assumed volume for each oxide, which the added thickness mostly repeats.", "note": "This is one small glass. Its step scatters from glass to glass by 0.6 to 1.2 V, depending on the layer, so only the mean of many is a prediction. A state's shares are as the DFT code divides it among the atoms, and another division would give other shares.", "zero_of_the_shifts": "The blank only adds HfO₂ to HfO₂, which should shift nothing, yet its vacuum step lies 0.26 ± 0.05 V from that of the stack with no layer, for an unknown cause. So the zero of these shifts is unsure by about that much, and those from the blank were mostly more negative than the measured ones. This layer's mean shift is negative from the blank and positive from the stack with no layer, so the calculation doesn't show which way it moves a threshold.", "threshold_shift_of_all_cells_V": {"mean": -0.14, "standard_error": 0.062, "cells": 125, "mean_from_the_stack_with_no_layer": 0.115}, "r2SCAN": {"vacuum_step_hafnia_less_silica_eV": -3.119, "slab_gap_eV": 1.194, "highest_filled_state_shares": {"Si": 0.03, "O": 0.95, "Hf": 0.0, "U": 0.0, "In": 0.01}, "lowest_empty_state_shares": {"Si": 0.0, "O": 0.11, "Hf": 0.0, "U": 0.89, "In": 0.0}, "threshold_shift_V": 1.097, "largest_force_left_eV_per_angstrom": 0.109, "dopants": {"In": {"effective_coordination_number": 4.67, "oxygen_bond_angstrom": 2.109, "share_of_its_oxygens_on_Si": 0.33, "share_of_its_oxygens_on_Hf": 0.5}, "U": {"effective_coordination_number": 4.21, "oxygen_bond_angstrom": 1.986, "share_of_its_oxygens_on_Si": 0.31, "share_of_its_oxygens_on_Hf": 0.31}}, "Si_O_Si_bridges": 42, "oxygens_on_one_Si": 12, "O_O_bonds": 0}, "structure_from_the_learned_potentials": {"cell_angstrom": [10.5, 10.5, 30.0], "elements": "Si O Si O Si O Si Si O O O Si O Si O O O Si O O O O Si O Si O O O O Si O O O O O O Si Si Si Si Si O O O O O Si O O O O O O O O O Si O O O Si Si O O O Si O Si O O Si Si O O Hf Hf O O Hf O Hf O O O O Hf Hf O Hf O Hf O O Hf O O O O O Hf O Hf O O O O Hf O O O O Hf O O Hf O O Hf Hf O O Hf O Hf Hf O Hf O O O Hf O O O Hf O O O O O O Hf Hf O O O O O O U O U In In In O U O O O O O O In U O O O O O", "tags": "01010000111111011111110110011001001011101000011110000010000101001101001012122112212112211222111221112121111122121111221112221212122122122212122211111111111111111111111111", "positions_angstrom": [[3.743, 9.258, 7.39], [5.2, 3.687, 11.05], [0.996, 9.025, 6.548], [5.526, 8.941, 13.64], [5.669, 6.847, 7.556], [3.729, 0.395, 7.603], [1.188, 6.043, 6.229], [9.689, 3.949, 5.997], [7.826, 10.247, 12.211], [8.261, 9.761, 15.212], [7.556, 3.624, 14.864], [8.714, 0.84, 9.369], [1.694, 6.922, 9.977], [1.817, 5.359, 10.473], [6.398, 7.084, 8.981], [0.33, 10.022, 16.094], [3.414, 0.508, 15.886], [9.2, 6.588, 16.133], [0.382, 4.671, 10.007], [8.402, 9.775, 9.684], [10.189, 7.152, 14.949], [3.551, 8.764, 11.894], [3.985, 4.706, 6.35], [9.077, 1.866, 13.483], [4.967, 9.485, 12.216], [5.349, 4.508, 5.424], [6.988, 3.467, 7.258], [7.119, 5.351, 10.749], [5.945, 9.165, 10.955], [10.188, 5.199, 8.663], [9.614, 4.097, 7.625], [10.293, 10.268, 12.625], [8.946, 6.193, 8.947], [3.477, 3.138, 6.589], [1.949, 5.314, 12.052], [4.702, 2.614, 8.67], [6.395, 4.412, 11.828], [7.565, 9.23, 10.972], [4.019, 3.224, 10.061], [4.295, 1.884, 7.286], [8.572, 3.414, 13.533], [2.595, 9.152, 6.24], [4.532, 5.652, 7.6], [8.241, 4.316, 5.292], [0.747, 9.041, 8.159], [3.021, 4.484, 9.77], [3.379, 1.427, 12.375], [8.08, 7.69, 11.001], [3.179, 2.099, 10.897], [8.18, 1.117, 6.254], [0.695, 7.567, 5.882], [9.844, 1.242, 8.263], [0.072, 10.287, 6.06], [0.232, 5.026, 5.411], [1.369, 9.37, 10.641], [2.716, 5.594, 5.825], [6.854, 4.629, 6.106], [5.634, 1.477, 6.473], [7.288, 1.22, 8.664], [7.529, 3.377, 12.282], [9.772, 1.103, 6.612], [9.109, 0.776, 12.28], [5.046, 8.304, 7.053], [3.22, 8.6, 8.783], [5.881, 5.113, 13.235], [7.661, 6.576, 9.889], [6.85, 6.189, 6.616], [1.718, 8.435, 9.382], [0.929, 5.877, 7.84], [10.278, 2.436, 5.813], [2.009, 9.283, 12.138], [7.044, 1.832, 7.168], [3.922, 6.822, 18.672], [3.192, 3.046, 22.695], [1.964, 10.015, 17.031], [1.944, 6.538, 24.282], [6.047, 4.792, 24.705], [1.895, 8.313, 20.915], [5.431, 8.283, 18.864], [0.797, 4.789, 24.708], [1.944, 3.04, 24.282], [4.368, 1.233, 21.043], [8.442, 3.039, 22.696], [1.453, 9.901, 19.072], [1.44, 3.415, 19.704], [9.855, 8.288, 23.177], [7.194, 3.04, 24.282], [6.512, 6.666, 19.534], [3.118, 2.912, 20.589], [0.799, 8.289, 24.702], [4.606, 8.292, 23.177], [5.721, 10.042, 22.892], [7.034, 4.661, 20.867], [5.731, 4.627, 19.244], [4.346, 3.04, 19.023], [0.799, 1.29, 24.704], [8.441, 6.543, 22.695], [9.682, 1.353, 21.041], [6.171, 4.96, 17.316], [3.018, 10.052, 20.556], [3.24, 4.794, 24.654], [8.218, 6.334, 20.635], [0.47, 6.537, 22.892], [1.267, 7.745, 17.649], [4.462, 8.296, 20.937], [9.613, 3.026, 18.902], [8.435, 10.22, 20.56], [9.414, 8.323, 20.977], [0.472, 3.04, 22.891], [3.19, 10.04, 22.694], [1.896, 1.224, 20.739], [9.856, 4.788, 23.178], [4.143, 4.846, 20.921], [9.924, 5.381, 16.912], [0.53, 1.502, 19.232], [9.452, 0.003, 18.817], [8.491, 1.294, 24.653], [1.942, 10.039, 24.279], [0.47, 7.985, 19.495], [9.515, 6.497, 19.169], [1.386, 6.147, 19.844], [9.856, 1.291, 23.178], [6.048, 1.29, 24.707], [7.192, 6.541, 24.28], [8.282, 3.004, 20.506], [3.241, 8.29, 24.652], [3.149, 6.665, 20.591], [3.24, 1.292, 24.647], [4.286, 10.068, 18.918], [8.488, 4.792, 24.65], [4.606, 4.792, 23.178], [9.555, 4.735, 21.007], [8.491, 8.291, 24.654], [8.44, 10.042, 22.696], [0.183, 4.798, 18.722], [5.72, 3.041, 22.893], [3.191, 6.541, 22.695], [6.049, 8.293, 24.704], [6.845, 0.768, 17.38], [0.468, 10.039, 22.892], [7.159, 9.283, 19.291], [4.608, 1.29, 23.176], [7.194, 10.041, 24.283], [5.72, 6.542, 22.89], [4.787, 0.608, 12.35], [9.669, 4.554, 13.513], [9.165, 1.485, 10.79], [3.356, 2.506, 13.583], [1.688, 1.535, 17.593], [8.017, 9.751, 17.102], [2.083, 5.382, 15.046], [2.644, 2.722, 15.581], [10.27, 9.187, 14.315], [4.768, 9.495, 15.375], [0.714, 5.935, 13.498], [1.321, 8.217, 13.177], [2.647, 6.46, 16.637], [7.135, 1.206, 20.665], [4.574, 6.213, 15.665], [5.92, 8.717, 16.969], [8.946, 7.945, 17.119], [6.918, 3.073, 19.006], [2.252, 0.304, 12.72], [5.65, 1.319, 19.122], [6.115, 4.984, 15.323], [7.744, 6.322, 15.491], [4.336, 3.351, 15.979], [2.021, 4.813, 17.553], [3.076, 8.411, 16.066], [0.978, 2.432, 15.095]]}, "structure_after_r2SCAN": {"cell_angstrom": [10.5, 10.5, 30.0], "elements": "Si O Si O Si O Si Si O O O Si O Si O O O Si O O O O Si O Si O O O O Si O O O O O O Si Si Si Si Si O O O O O Si O O O O O O O O O Si O O O Si Si O O O Si O Si O O Si Si O O Hf Hf O O Hf O Hf O O O O Hf Hf O Hf O Hf O O Hf O O O O O Hf O Hf O O O O Hf O O O O Hf O O Hf O O Hf Hf O O Hf O Hf Hf O Hf O O O Hf O O O Hf O O O O O O Hf Hf O O O O O O U O U In In In O U O O O O O O In U O O O O O", "tags": "01010000111111011111110110011001001011101000011110000010000101001101001012122112212112211222111221112121111122121111221112221212122122122212122211111111111111111111111111", "positions_angstrom": [[3.743, 9.258, 7.39], [5.191, 3.667, 11.054], [0.996, 9.025, 6.548], [5.659, 8.891, 13.533], [5.669, 6.847, 7.556], [3.729, 0.395, 7.603], [1.188, 6.043, 6.229], [9.689, 3.949, 5.997], [7.858, 10.215, 12.174], [8.373, 9.641, 15.053], [7.633, 3.527, 14.803], [8.716, 0.826, 9.342], [1.708, 6.915, 9.981], [1.842, 5.341, 10.423], [6.398, 7.084, 8.981], [0.36, 9.983, 15.997], [3.619, 0.558, 15.759], [9.377, 6.466, 16.052], [0.387, 4.674, 10.011], [8.435, 9.752, 9.641], [10.344, 7.044, 14.866], [3.622, 8.742, 11.851], [3.985, 4.706, 6.35], [9.142, 1.815, 13.428], [5.036, 9.467, 12.147], [5.349, 4.508, 5.424], [6.988, 3.467, 7.258], [7.142, 5.322, 10.717], [5.971, 9.203, 10.852], [10.188, 5.199, 8.663], [9.614, 4.097, 7.625], [10.336, 10.21, 12.546], [8.946, 6.193, 8.947], [3.477, 3.138, 6.589], [2.052, 5.241, 11.999], [4.702, 2.614, 8.67], [6.437, 4.358, 11.766], [7.588, 9.218, 10.919], [4.019, 3.209, 10.038], [4.295, 1.884, 7.286], [8.641, 3.352, 13.454], [2.595, 9.152, 6.24], [4.532, 5.652, 7.6], [8.241, 4.316, 5.292], [0.747, 9.041, 8.159], [3.025, 4.456, 9.714], [3.413, 1.387, 12.323], [8.072, 7.671, 10.996], [3.196, 2.062, 10.862], [8.18, 1.117, 6.254], [0.695, 7.567, 5.882], [9.844, 1.242, 8.263], [0.072, 10.287, 6.06], [0.232, 5.026, 5.411], [1.413, 9.367, 10.621], [2.716, 5.594, 5.825], [6.854, 4.629, 6.106], [5.634, 1.477, 6.473], [7.288, 1.22, 8.664], [7.572, 3.33, 12.225], [9.772, 1.103, 6.612], [9.152, 0.723, 12.225], [5.046, 8.304, 7.053], [3.22, 8.6, 8.783], [5.958, 5.078, 13.198], [7.661, 6.568, 9.867], [6.85, 6.189, 6.616], [1.722, 8.422, 9.361], [0.929, 5.877, 7.84], [10.278, 2.436, 5.813], [2.087, 9.254, 12.088], [7.044, 1.832, 7.168], [4.267, 6.922, 18.531], [3.626, 3.089, 22.567], [2.124, 10.073, 16.795], [2.377, 6.581, 24.154], [6.48, 4.836, 24.577], [2.303, 8.394, 20.79], [5.846, 8.318, 18.713], [1.231, 4.832, 24.58], [2.378, 3.083, 24.153], [4.792, 1.296, 20.94], [8.876, 3.083, 22.568], [2.039, 9.897, 18.848], [1.832, 3.447, 19.589], [10.289, 8.331, 23.049], [7.628, 3.084, 24.154], [6.903, 6.671, 19.39], [3.522, 2.95, 20.466], [1.233, 8.332, 24.574], [5.04, 8.335, 23.049], [6.155, 10.085, 22.764], [7.454, 4.706, 20.774], [6.108, 4.68, 19.174], [4.741, 3.062, 18.906], [1.233, 1.334, 24.576], [8.874, 6.586, 22.567], [10.094, 1.374, 20.915], [6.339, 4.982, 17.196], [3.5, 10.093, 20.41], [3.674, 4.837, 24.526], [8.618, 6.396, 20.506], [0.903, 6.58, 22.764], [1.476, 7.76, 17.457], [4.88, 8.333, 20.809], [9.997, 3.024, 18.806], [8.842, 10.214, 20.45], [9.849, 8.348, 20.904], [0.905, 3.084, 22.763], [3.624, 10.083, 22.566], [2.331, 1.24, 20.574], [10.29, 4.832, 23.05], [4.542, 4.9, 20.78], [10.1, 5.294, 16.874], [0.918, 1.54, 19.142], [10.007, -0.223, 18.787], [8.925, 1.337, 24.525], [2.376, 10.082, 24.151], [0.851, 8.11, 19.381], [9.901, 6.602, 19.054], [1.766, 6.24, 19.702], [10.29, 1.334, 23.05], [6.482, 1.334, 24.579], [7.626, 6.584, 24.152], [8.678, 3.042, 20.388], [3.675, 8.334, 24.524], [3.525, 6.733, 20.451], [3.674, 1.335, 24.519], [4.841, 10.149, 18.847], [8.922, 4.835, 24.522], [5.04, 4.835, 23.05], [9.979, 4.791, 20.836], [8.925, 8.334, 24.526], [8.874, 10.085, 22.568], [0.524, 4.848, 18.66], [6.154, 3.084, 22.765], [3.625, 6.584, 22.567], [6.483, 8.336, 24.576], [7.429, 0.826, 17.302], [0.901, 10.083, 22.764], [7.598, 9.245, 19.202], [5.042, 1.334, 23.048], [7.628, 10.084, 24.155], [6.154, 6.586, 22.762], [4.828, 0.583, 12.346], [9.725, 4.506, 13.453], [9.182, 1.461, 10.764], [3.403, 2.494, 13.512], [1.848, 1.561, 17.385], [8.461, 9.748, 16.951], [2.298, 5.342, 14.947], [2.779, 2.863, 15.468], [10.339, 9.076, 14.186], [5.042, 9.579, 15.273], [0.826, 5.828, 13.429], [1.422, 8.168, 13.122], [2.892, 6.534, 16.496], [7.569, 1.235, 20.492], [4.745, 6.32, 15.612], [6.287, 8.838, 16.839], [9.101, 7.844, 16.983], [7.318, 3.159, 18.878], [2.299, 0.267, 12.698], [6.096, 1.382, 18.964], [6.252, 4.941, 15.231], [7.926, 6.17, 15.401], [4.531, 3.43, 15.817], [2.284, 4.856, 17.413], [3.314, 8.491, 15.94], [1.116, 2.544, 14.996]]}, "run_times": ["melt and quench of 2 cells with the learned potential PET-MAD, 64 runs (170 atoms): 2,720 to 5,560 s each on 4 vCPUs (AMD EPYC, Intel Xeon).", "r²SCAN relaxation, 128 runs (170 atoms): 458 to 3,159 s each on 16 vCPUs (AMD EPYC, Intel Xeon).", "HSE06 single point, 4 runs (170 atoms): 828 to 1,350 s each on 16 vCPUs (AMD EPYC, Intel Xeon)."]}